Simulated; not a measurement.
{"formula": "Ca2Au4GaAl3", "space_group": "P-4m2", "property": "Mössbauer parameters", "of": {"nucleus": "197Au"}, "method": {"name": "r²SCAN", "program": "dft", "known_error": "Those of linear gold(I) were 11 to 38% too small, and those of square-planar gold(III) up to 1.9 mm/s off, most of all where the measured one is near zero."}, "notes": ["Spin–orbit coupling is left out, which can move the gradients at and beside Au. In our tests it moved some heavy elements' by next to nothing, and Bi's in Bi₂Se₃ by over half.", "The line was fitted to shifts from −1.47 to +2.45 mm/s, so one outside that range may be further off."], "caution": "Some of these results are doubtful; see the notes after them.", "structure": {"cell": {"a": 4.376, "c": 10.523}, "sites": [["Ca", "2g", 0, 0.5, 0.2515], ["Au", "1a", 0, 0, 0], ["Au", "1b", 0.5, 0.5, 0], ["Au", "2g", 0, 0.5, 0.6352], ["Ga", "1c", 0.5, 0.5, 0.5], ["Al", "1d", 0, 0, 0.5], ["Al", "2g", 0, 0.5, 0.8724]], "relaxed_in": "r²SCAN", "starting_structure": "a calculated one from the Alexandria database"}, "values": {"sites": {"Au1": {"isomer_shift_mm_per_s": null, "quadrupole_splitting_mm_per_s": 0.28, "Vzz_1e21_V_per_m2": 2.6, "asymmetry": 0, "Vzz_axis": "along c"}, "Au2": {"isomer_shift_mm_per_s": null, "quadrupole_splitting_mm_per_s": 0.17}, "Au3": {"isomer_shift_mm_per_s": null, "quadrupole_splitting_mm_per_s": 0.04}}}, "ground_state": {"method": "r²SCAN", "program": "dft", "energy_above_hull_meV_per_atom": 13, "magnetic_order": "none"}, "notes_on_the_results": {"notes": ["The parameters are for atoms at rest. Velocities are for the γ ray of 77.3 keV. The splitting has the sign of eQVzz, for the ground level's tabulated quadrupole moment Q of +547 mb (Stone, IAEA, INDC(NDS)-0833, 2021). A site's number counts its element's sites in the structure's order.", "At Au1 the isomer shift comes out as +4.49 mm/s.", "At Au1, a coarser mesh of k-points changes the quadrupole splitting by 0.06 mm/s.", "At Au2 the isomer shift comes out as +4.48 mm/s.", "At Au2, a coarser mesh of k-points changes the quadrupole splitting by 0.07 mm/s.", "So its gradient, in 10²¹ V/m², isn't given as a value: Vzz = +1.59 along c and η = 0.", "At Au3 the isomer shift comes out as +5.49 mm/s.", "At Au3, a coarser mesh of k-points changes the quadrupole splitting by 0.04 mm/s.", "So its gradient, in 10²¹ V/m², isn't given as a value: Vzz = +0.38 at right angles to c and η = 0.33.", "By Löwdin's projections in the DFT code, Au1's d orbitals hold 9.61 electrons, and dxy + dx²−y² − (dxz + dyz)/2 − dz² is 0.00, with z along the axis of Vzz; Au2's d orbitals hold 9.61 electrons, and dxy + dx²−y² − (dxz + dyz)/2 − dz² is 0.00, with z along the axis of Vzz; Au3's d orbitals hold 9.56 electrons, and dxy + dx²−y² − (dxz + dyz)/2 − dz² is +0.01, with z along the axis of Vzz. These counts move charge from anions to cations, so they compare only between sites with like neighbours, and to about 0.03 electron. A positive imbalance makes Vzz more positive, but uneven p orbitals, which aren't counted, often outweigh it.", "The isomer shift is against a source in Pt, from the density at the nucleus by a straight line that is fitted to the measured shifts of 12 sites. It misses those by nearly a fifth of their range, so the shift isn't given as a value."]}, "run_times": {"this_property": ["r²SCAN single point with electric field gradients (10 atoms, 1,960 k-points): 2.4 min on 4 vCPUs (Intel Xeon).", "r²SCAN single point with electric field gradients on a coarser k-mesh as a check (10 atoms, 968 k-points): 90 s on 4 vCPUs (Intel Xeon).", "r²SCAN single point (10 atoms, 432 k-points): 34 s on 4 vCPUs (AMD EPYC).", "Together these used 18 vCPU-minutes."]}}